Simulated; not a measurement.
{"formula": "Sr4Ga3Al", "space_group": "Pmm2", "property": "relaxed structure and formation energy", "method": {"name": "r²SCAN", "program": "dft", "known_error": "On alloys and other crystals with few anions or none in our tests, it missed measured formation enthalpies by 0.05 eV per atom and volumes by 1.5% on average. Its competing phases and elements may have used any of our builds. Put on one zero, their energies agreed within 0.13 meV per atom in nine of ten, but about one magnetic run in fifty ended in another state."}, "notes": ["A learned potential took the relaxation's first steps, and DFT finished it. No distortion of lower symmetry was looked for, except any that an order of spins or orbitals brings, so the crystal may be unstable against one.", "The hull is built from a list of measured and predicted phases of these elements, in the same method. Most of those were relaxed by a learned potential and then loosely by DFT, which in a few left the potential's cell as it was.", "The states at the Fermi level are averaged over about 0.1 eV.", "A label such as Sr1 counts that element's sites, in the structure's order.", "The formation energy is relative to fcc Sr (ferromagnetic in r²SCAN, unlike the real metal; the moments lower that metal by about 8 meV per Sr atom), α-Ga and fcc Al.", "Our list of phases has no other structure of this formula, so none was compared."], "values": {"formation_energy_eV_per_atom": -0.413, "energy_above_hull_meV_per_atom": 34, "cohesive_energy_eV_per_atom": 2.82, "band_gap_eV": 0.0, "states_at_fermi_level_per_eV_per_atom": 0.8, "unenhanced_sommerfeld_coefficient_mJ_per_K2_per_mol_of_atoms": 1.89, "density_g_per_cm3": 3.83, "volume_Å3_per_atom": 31.83, "magnetic_order": "none", "dimensions_of_bonding": 3, "is_polar": true, "nearest_neighbours_Å": {"Ga–Ga": 2.59, "Ga–Al": 2.6, "Sr–Ga": 3.35, "Sr–Al": 3.38}, "neighbours": {"Sr1": "3 Ga (2 at 3.41 and 1 at 3.56 Å), 4 Al at 3.46 Å and 6 Sr (2 at 4.07 and 4 at 4.19 Å)", "Sr2": "7 Ga (2 at 3.35, 4 at 3.43 and 1 at 3.52 Å) and 6 Sr (2 at 3.97 and 4 at 4.14 Å)", "Sr3": "2 Al at 3.38 Å, 5 Ga (4 at 3.44 and 1 at 3.49 Å) and 6 Sr (2 at 4.07 and 4 at 4.14 Å)", "Sr4": "6 Ga (2 at 3.35 and 4 at 3.43 Å), 1 Al at 3.64 Å and 6 Sr (2 at 3.97 and 4 at 4.19 Å)", "Ga1 and Ga3": "2 Ga at 2.59 Å (118° apart) and 7 Sr at 3.35 to 3.56 Å", "Ga2": "2 Al at 2.60 Å (118° apart) and 7 Sr (2 at 3.41, 4 at 3.44 and 1 at 3.52 Å)", "Al": "2 Ga at 2.60 Å (118° apart) and 7 Sr (2 at 3.38, 4 at 3.46 and 1 at 3.64 Å)"}, "lowest_mixture_of_other_formulas": [{"formula": "Sr8Ga7", "space_group": "P2_13", "share_of_atoms": 0.731, "formation_energy_eV_per_atom": -0.481, "structure_is_from": "the Materials Project"}, {"formula": "Sr3Ga2Al3", "space_group": "P6_3/mmc", "share_of_atoms": 0.136, "formation_energy_eV_per_atom": -0.426, "structure_is_by_analogy": true}, {"formula": "Sr4Al5", "space_group": "P6_3/mmc", "share_of_atoms": 0.134, "formation_energy_eV_per_atom": -0.282, "structure_is_by_analogy": true}], "energy_above_that_mixture_meV_per_atom": 34}, "structure": {"cell": {"a": 4.449, "b": 4.852, "c": 11.795}, "sites": [["Sr", "1a", 0, 0, 0], ["Sr", "1b", 0, 0.5, 0.4982], ["Sr", "1c", 0.5, 0, 0.7113], ["Sr", "1d", 0.5, 0.5, 0.2196], ["Ga", "1a", 0, 0, 0.302], ["Ga", "1b", 0, 0.5, 0.7963], ["Ga", "1c", 0.5, 0, 0.4153], ["Al", "1d", 0.5, 0.5, 0.9107]], "relaxed_in": "r²SCAN", "before_relaxation": {"source": "a calculated one from the Alexandria database", "space_group": "Pmm2", "cell": {"a": 4.492, "b": 4.813, "c": 11.896}, "sites": [["Sr", "1a", 0, 0, 0], ["Sr", "1b", 0, 0.5, 0.4979], ["Sr", "1c", 0.5, 0, 0.7108], ["Sr", "1d", 0.5, 0.5, 0.2159], ["Ga", "1a", 0, 0, 0.2978], ["Ga", "1b", 0, 0.5, 0.796], ["Ga", "1c", 0.5, 0, 0.4153], ["Al", "1d", 0.5, 0.5, 0.9117]]}}, "notes_on_the_results": {"notes": ["No lower state came from starting with parallel or opposed spins."]}, "run_times": {"relaxation_and_ground_state": ["The learned potential PET-MAD, first guess at the structure, which DFT may not use (8 atoms): 14 s on 4 vCPUs (AMD EPYC).", "r²SCAN single point, 12 runs (8 atoms): from 13 s (144 k-points, light settings) to 71 s (144 k-points, spin-polarised, light settings) on 4 vCPUs (AMD EPYC), summing to 7.8 min.", "r²SCAN relaxation (8 atoms, 168 k-points, 7 steps): 17 s on 16 vCPUs (AMD EPYC).", "r²SCAN single point with band energies (8 atoms, 192 k-points, bands at 177 k-points): 14 s on 16 vCPUs (AMD EPYC).", "Together these used 40 vCPU-minutes."]}}